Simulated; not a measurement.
{"formula": "AgCd2InS4", "space_group": "Cm", "property": "surface energy and band edges", "of": {"face": "(1 0 0)", "terminations": ["half a plane of Ag, with S at 2.39 Å beneath it as cut", "half a plane of Ag, with In at 0.11 Å beneath it as cut"]}, "method": {"name": "r²SCAN+rVV10 on a slab", "program": "dft"}, "notes": ["The cut leaves half of one plane on each side, and a face that ends in a whole plane can have very different values.", "The cut breaks 6.8 Ag–S (2.51 to 2.60 Å) and 3.4 In–S (2.50 Å) bonds per nm², for the two new faces together.", "The slab's two sides differ, so its energy and stress are their means, and any pair of numbers is in the order of the terminations.", "The slab is bare and stoichiometric. A learned potential (PET-OMat) chose its cut.", "The remaining notes are on the crystal's structure and ground state.", "r²SCAN+rVV10 puts Cu's and Ag's filled d levels too high, so such a compound's gap is typically 0.6 to 1.1 eV too narrow, and can close."], "caution": "Some of these results are doubtful; see the notes after them.", "structure": {"cell": {"a": 15.053, "b": 4.11, "c": 7.151, "beta": 116.96}, "sites": [["Ag", "2a", 0, 0, 0], ["Cd", "2a", 0.2413, 0, 0.5728], ["Cd", "2a", 0.7507, 0, 0.0965], ["In", "2a", 0.4919, 0, 0.5238], ["S", "2a", 0.1868, 0, 0.1893], ["S", "2a", 0.4279, 0, 0.7795], ["S", "2a", 0.6784, 0, 0.6935], ["S", "2a", 0.9433, 0, 0.2934]], "relaxed_in": "r²SCAN+rVV10", "starting_structure": "a calculated one from the Materials Project", "slab": {"atoms": 48, "thickness_A": 20.1, "surface_cell": {"a": 7.15, "b": 8.22, "gamma": 90.0}}}, "values": {"mean_surface_energy_J_per_m2": null, "ionisation_energy_eV": null, "electron_affinity_eV": null}, "ground_state": {"method": "r²SCAN+rVV10", "program": "dft", "energy_above_hull_meV_per_atom": 27, "magnetic_order": "none"}, "notes_on_the_results": {"notes": ["As cut, the slab seems to have an electric field inside, from a polar cut or from charge that passes between its sides, and it wasn't relaxed. Another termination of this face needn't have one. Such a field tilts a slab's levels, and makes its energy depend on its thickness. So its figures are unreliable, and none is given as a value."], "on_the_method": {"known_error": "None applies, since it gives no value."}}, "run_times": {"this_property": ["The learned potential PET-OMat, first guess at the structure, which DFT may not use (8 atoms): 9 s on 4 vCPUs (Intel Xeon).", "The learned potential PET-OMat, screening and relaxations of candidate slabs, 5 runs (at most 128 atoms): from 54 s (1 face) to 5.2 min (14 faces) on 16 vCPUs, summing to 10 min.", "r²SCAN+rVV10 single point, 19 runs: from 16 s (16 atoms, 96 k-points) to 3.9 min (64 atoms, 49 k-points, cell with vacuum) on 16 vCPUs, summing to 23 min.", "r²SCAN+rVV10 single point (16 atoms, 16 k-points, cell with vacuum): 18 s on 4 vCPUs (AMD EPYC).", "r²SCAN+rVV10 single point, 2 runs (8 atoms): 29 s (168 k-points) and 40 s (160 k-points) on 4 vCPUs (Intel Xeon).", "r²SCAN+rVV10 single point, 3 runs: from 15 s (16 atoms, 28 k-points, cell with vacuum) to 18 s (16 atoms, 96 k-points) on 16 vCPUs (AMD EPYC), summing to 48 s.", "r²SCAN+rVV10 relaxation in a fixed cell (16 atoms, 18 k-points, cell with vacuum, 5 steps): 61 s on 4 vCPUs (AMD EPYC).", "r²SCAN+rVV10 relaxation in a fixed cell, 3 runs (cell with vacuum): from 28 s (24 atoms, 18 k-points, 5 steps) to 81 s (64 atoms, 8 k-points, 6 steps) on 16 vCPUs (AMD EPYC), summing to 2.8 min.", "r²SCAN+rVV10 single point with band energies, 2 runs (cell with vacuum): 50 s (24 atoms, 28 k-points, bands at 32 k-points) and 2.4 min (64 atoms, 12 k-points, bands at 17 k-points) on 16 vCPUs (AMD EPYC).", "r²SCAN+rVV10 single point with band energies, 2 runs (8 atoms, bands at 1 k-point): 13 s (80 k-points) and 15 s (108 k-points) on 4 vCPUs (AMD EPYC).", "HSE06 single point, 3 runs: from 23 s (8 atoms, 80 k-points) to 3.3 min (40 atoms, 6 k-points, cell with vacuum) on 16 vCPUs (AMD EPYC), summing to 4.5 min.", "Together these used 12 vCPU-hours.", "These runs were for 7 cuts of its faces together."]}}